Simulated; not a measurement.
{"formula": "Ca6VO8", "space_group": "I4/mmm", "property": "surface energy and band edges", "of": {"face": "(3 1 0)", "terminations": ["Ca2O2 (out of Ca4O2), with O at 0.76 Å beneath it as cut", "O, with 2 Ca (out of Ca4O2) at 0.17 Å and O at 0.33 Å beneath it as cut"]}, "method": {"name": "r²SCAN+U (U = 1 eV on V) on a slab", "program": "dft"}, "notes": ["The cut isn't flat, but goes round some atoms.", "The cut breaks 18.3 Ca–O (2.35 to 2.38 Å) and 3.0 V–O (1.97 to 2.02 Å) bonds per nm², for the two new faces together.", "The slab's two sides differ, so its energy and stress are their means, and any pair of numbers is in the order of the terminations.", "With a U, the d or f electrons at a face may have several states, and no other was sought.", "The slab is bare and stoichiometric. A learned potential (PET-OMat) chose its cut.", "The remaining notes are on the crystal's structure and ground state.", "r²SCAN+U can choose the wrong magnetic order, or give one to a crystal that really has none.", "A U can give moments to a compound with one d electron that really has none, as it does the metal SrVO₃, and VO₂, whose ions really pair.", "With a U, an order of the d orbitals can distort a crystal far more than it really does."], "caution": "Some of these results are doubtful; see the notes after them.", "structure": {"cell": {"a": 6.633, "c": 9.419}, "sites": [["Ca", "4c", 0, 0.5, 0], ["Ca", "8f", 0.25, 0.25, 0.25], ["V", "2a", 0, 0, 0], ["O", "4d", 0, 0.5, 0.25], ["O", "4e", 0, 0, 0.2148], ["O", "8h", 0.2104, 0.2104, 0]], "relaxed_in": "r²SCAN+U (U = 1 eV on V)", "starting_structure": "a calculated one from the Alexandria database", "slab": {"atoms": 120, "thickness_A": 16.8, "surface_cell": {"a": 9.38, "b": 11.49, "gamma": 114.0}}}, "values": {"mean_surface_energy_J_per_m2": null, "ionisation_energy_eV": null, "electron_affinity_eV": null}, "ground_state": {"method": "r²SCAN+U", "program": "dft", "energy_above_hull_meV_per_atom": 28, "magnetic_order": "ferromagnetic", "kind_of_order_is_decided_in_this_method": false}, "notes_on_the_results": {"notes": ["As cut, the slab has an electric field inside, from a polar cut or from charge that passes between its sides, and it wasn't relaxed. Another termination of this face needn't have one. Such a field tilts a slab's levels, and makes its energy depend on its thickness. So its figures are unreliable, and none is given as a value.", "The remaining notes are on the crystal's structure and ground state.", "The crystal's structure is within 0.1 Å of space group Fm-3m.", "The crystal's relaxation began in space group Fm-3m with 15 atoms in the primitive cell, and didn't keep that symmetry.", "The magnetic order is undecided, since the lowest states are too close to rank with confidence.", "The gap depends on the order: in r²SCAN+U and on the same k-points, another state, with opposed spins and no net moment, has a gap that is 0.16 eV wider."], "on_the_method": {"known_error": "None applies, since it gives no value."}}, "run_times": {"this_property": ["The learned potential PET-OMat, first guess at the structure, which DFT may not use (15 atoms): 9 s on 4 vCPUs (AMD EPYC).", "The learned potential PET-OMat, screening and relaxations of candidate slabs, 2 runs (at most 96 atoms): 61 s (1 face) and 2.9 min (7 faces) on 16 vCPUs (AMD EPYC).", "r²SCAN+U single point, 9 runs (spin-polarised): from 28 s (15 atoms, 144 k-points) to 9.3 min (120 atoms, 6 k-points, cell with vacuum) on 16 vCPUs (AMD EPYC), summing to 32 min.", "r²SCAN+U single point, 2 runs (15 atoms, spin-polarised): 32 s (96 k-points) and 34 s (72 k-points) on 4 vCPUs (AMD EPYC).", "r²SCAN+U relaxation in a fixed cell, 7 runs (spin-polarised): from 34 s (15 atoms, 72 k-points, 5 steps) to 10 min (120 atoms, 4 k-points, cell with vacuum, 12 steps) on 16 vCPUs (AMD EPYC), summing to 25 min.", "r²SCAN+U single point with band energies, 2 runs (spin-polarised, cell with vacuum): 5.2 min (75 atoms, 25 k-points, bands at 20 k-points) and 11 min (120 atoms, 9 k-points, bands at 14 k-points) on 16 vCPUs (AMD EPYC).", "r²SCAN+U single point with band energies (15 atoms, 48 k-points, bands at 1 k-point, spin-polarised): 14 s on 4 vCPUs (AMD EPYC).", "HSE06 single point with band energies (15 atoms, 48 k-points, bands at 1 k-point, spin-polarised): 70 s on 16 vCPUs (AMD EPYC).", "Together these used 21 vCPU-hours.", "These runs were for 3 cuts of its faces together."]}}